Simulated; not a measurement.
{"film": "amorphous InGaZnO₄ of low density (4.75 g/cm³)", "defect": "one Cl in place of an O", "series": "Cl atoms in place of O in amorphous InGaZnO₄ of low density (4.75 g/cm³), from site to site", "method": "Plane-wave PAW DFT in our DFT code, at the one k-point (¼, ¼, ¼) and at the film's own fixed lattice. r²SCAN found the structures, with the middle of a smooth cutoff at 330 eV in the searches and then at 540 eV. HSE06, DD-PBE0 and HISS are single points at those structures, at 510 eV. DD-PBE0 has 1/ε∞ = 0.337 of exact exchange, by the film's calculated ε∞, and HISS is a double range-separated hybrid. An even number of electrons was relaxed without spin, and then tested for a lower magnetic state in r²SCAN, but not in the hybrids. \"HSE06, relaxed\" is no single point, but has each structure converged again in HSE06. At each charge DFT relaxed starting structures about the site. Where a first round of those gave a form of the wanted sort, with an even number of electrons, a learned potential proposed more. The lowest form of that sort was taken, which needn't be the lowest in the cell. Where hops were searched, it then settled, step by step, into any lower minimum that it reaches with its charge kept, either over less than 0.2 eV or, if that minimum is no hop away, by a way no higher than its lowest hop. The film wasn't annealed about it. At +1 it's the ion Cl⁻ at the chosen O's site, or within 2.5 Å of it. At −1, r²SCAN searched for a form that traps two further electrons on metals, of which one lies within 4.2 Å of that site or of the ion. Where there is none, or the level (+1/−1) lies over the conduction edge, it's a shallow donor as far as this search shows, and any such trap is at most metastable. Its starts had the ion at or beside its site, so that form and level are for an ion that has had no time to diffuse away. Parting into a neutral vacancy and a distant ion is often lower, and is estimated apart, where both were calculated. That adds the vacancy's formation energy to that of the added ion that is its cell's lowest in r²SCAN, with no interaction or barrier. Charge 0 wasn't searched, since all three traps of one electron that we tested gave it to the band in a larger cell. A formation energy has the Fermi level at the same method's conduction edge, counts Cl from ½Cl₂ and O from ½O₂ at rest, and has Kumagai and Oba's correction for a charge's images. A level (q/q′) is the Fermi level at which those charges' lowest forms tie. Unless they say otherwise, levels are counted from the same method's conduction edge in the perfect cell, with its atoms at rest, so a positive one is in the band. The valence edge is that cell's highest filled level, and a level under it means that the holes would rather be in the band. Two charges' forms may lie at different places, and what is calculated from both then includes the energy of that move. The edges are from a 2×2×2 mesh through Γ. Electrons that spread over more than a quarter of the atoms are the band's, and give no value. Atoms' charges and spins, lengths and harmonic wavenumbers are r²SCAN's, the last with all but the defect's own atoms held. A free energy adds the ideal gases, those atoms' modes and an O₂'s spin states, less the chosen O's three modes for each O of the film that those atoms include or replace, and no other change in the film's vibrations or edges. To see whether the glass itself had relaxed, each of r²SCAN's forms was undone and relaxed, which can miss a gain. A form one hop away wasn't, and may include one. It's the end of a hop that was recorded, and others may end lower. In, Ga and Zn count as bonded to O, F or N within 2.65, 2.35 and 2.5 Å, and to Cl within 0.35 more. Two anions are bonded within 2.1 Å, or 2.3 with Cl. A metal's count of O leaves out an added O₂. Its bond to O is broken or made if it passes that length by 0.15 Å on both sides. Coordinates are in Å from the middle of the defect's anions, or from the O that has most of a lone hole, as are a form's distances to the chosen site and to other forms. The film's change leaves out any atom that is added or taken out, with its bonds.", "film's_making": "The film is modelled by 8 cubic, periodic and stoichiometric cells of 168 atoms, with no surface and no hydrogen of their own. A learned potential cooled each from a melt, at 10 K/ps from 1,900 to 700 K, in a swollen box that it then released, which left it less dense, with wider voids. r²SCAN relaxed the cells to zero pressure, though a cube keeps a shear stress of about 1 GPa, and aged them: it put a vacancy (neutral, and +2) or a proton at each O, or a hydride beside each metal atom, relaxed, undid that and relaxed again, and kept any form that was over 0.04 eV lower with no O–O or metal–metal bond. A wider search can still find lower ones. A sputtered or ALD film isn't made so, and its structure may differ.", "known_errors": "At 30 sites of ten such defects in three compositions, r²SCAN's search was repeated with up to twice the starts and other random shakes. Of their 55 forms, 51 kept their energy within 0.05 eV. The other four differed by 0.3 to 0.5 eV (20 to 35% of r²SCAN's mean gap), two each way, so a search can miss a lower form. The two that fell were among the five traps beside F or Cl, so the level (+1/−1) may well be too high, there by 0.15 eV. In cells four times as large, relaxed again in r²SCAN at the lower cutoff and with no new search, 55 formation energies moved by 0.13 eV, and 39 levels by 0.12 (root mean squares; both about 9% of that gap). Those of charged added O, of two holes and of two trapped electrons moved by up to 0.5. At the same structures, 16 r²SCAN levels differed in VASP by 0.04 eV, and 47 formation energies by 0.08 (root mean squares; 3 and 6% of that gap). At 15 sites this defect's formation energy at +1 was higher there, by 0.13 eV (9%) on average, for a reason that we haven't traced. From each method's conduction edge, 27 two-electron levels of added O, and of N, F or Cl in an O's place, lay on average 0.60 eV higher in r²SCAN than in the RPA with G₀W₀'s edge, and 0.42 higher in HSE06 (20 and 14% of G₀W₀'s gap). DD-PBE0's and HISS's differed from the RPA's by 2 and 4% of it (root mean squares).", "lab_check": "No energy or level of this defect in an amorphous film was compared with a measurement, so those and their trends with composition are unchecked. In crystals, the enthalpies of making ZnCl₂, GaCl₃ and InCl₃ from their metals' oxides and Cl₂, with O₂ given off, were compared with measured ones, at 298 K and with r²SCAN's harmonic modes. HSE06's were 0.06 eV off for each Cl (a root mean square; 25% of these small enthalpies), within our bar of 0.2 eV, r²SCAN's 28%, DD-PBE0's 24% and HISS's 9%. HSE06's changes between metals were off by 12% of the measured changes, within our bar of 50%. None has dispersion, which would lower these open crystals, so errors may cancel there. HSE06's gap of amorphous InGaZnO₄ is 21% under measured ones, and DD-PBE0's and HISS's are 8 to 9% over.", "cell": {"atoms": "In24 Ga24 Zn24 O96", "side_Å": 13.84, "film's_density_g/cm³": 4.75}, "site": "cell 6, site 102 (In2GaZn), an O that was chosen at random, apart from its cell's others", "that_O_in_the_perfect_film": {"its_metals_(and_how_many_O_each_has)": "Ga at 1.88 Å (4 O), Zn at 2.01 Å (5 O), In at 2.26 Å (6 O), In at 2.45 Å (5 O)", "Bader_charge_e": -1.31, "electron's_potential_energy_over_the_mean_at_O_eV": -0.12, "atoms_within_3.5_Å_of_it_xyz": "O 0.00 0.00 0.00; Ga 1.53 0.79 -0.76; Zn -0.83 1.23 1.36; In -1.63 -1.22 -0.99; In 0.04 -1.60 1.85; O -1.65 2.29 -0.21; O 0.63 0.34 2.78; O -1.43 -2.51 0.65; O 2.28 -0.43 -1.93; O 2.08 -1.75 1.46; O 3.00 0.83 0.40; O -0.41 -1.73 -2.64; O 1.60 2.47 -1.52; Ga -1.76 2.00 -1.99; O -2.42 0.27 -2.30"}, "cell's_gap_eV": {"r²SCAN": 1.45, "HSE06": 2.57, "DD-PBE0": 4.1, "HISS": 3.4, "HSE06, relaxed": 2.64}, "calculated_static_permittivity_in_the_correction": 8.0, "charges": [{"charge": "+1", "starting_structures": "26", "it_is": "a chloride ion", "its_anions": [{"atom": "Cl", "its_metals_(and_how_many_O_each_has)": "Ga at 2.34 Å (3 O), Zn at 2.44 Å (4 O), In at 2.81 Å (5 O), In at 2.98 Å (4 O)", "Bader_charge_e": -0.68}], "from_the_chosen_site_Å": 0.45, "film's_change": {"furthest_move": "Zn by 1.80 Å", "move_over_0.5_Å": "2 Zn, 2 Ga and 5 O", "bonds_broken": "1 Ga–O and 2 Zn–O", "bonds_made": "1 Ga–O and 4 Zn–O"}, "atoms_within_3.5_Å_xyz": "Cl 0.00 0.00 0.00; Ga 1.98 0.98 -0.77; Zn -1.15 1.19 1.79; In -2.16 -1.59 -0.83; O -1.92 2.17 0.15; In -0.30 -1.89 2.29; O 0.24 0.15 2.97; O 2.21 -0.30 -1.99; O -0.71 -1.88 -2.38; O 1.72 -1.93 1.77; Ga -2.10 1.83 -1.62; O -1.81 -2.50 1.00; O 3.14 0.62 0.59; O -2.70 0.10 -1.98; O 1.60 2.63 -1.36; In 2.29 0.02 2.57", "its_own_atoms'_wavenumbers_cm⁻¹": [252, 200, 174], "formation_energy_eV": {"r²SCAN": 1.5, "HSE06": 1.6, "DD-PBE0": 2.13, "HISS": 1.88, "HSE06, relaxed": 1.63}, "of_which_the_images'_correction_in_r²SCAN_eV": 0.17, "to_add_for_a_free_energy_eV": {"against": "1 bar of Cl₂ and 0.2 bar of O₂"}}, {"charge": "−1", "starting_structures": "40, of which 23 shared their charge with a band, or had no bond to hold it", "it_is": "a chloride ion, with two electrons trapped near it", "its_anions": [{"atom": "Cl", "its_metals_(and_how_many_O_each_has)": "Ga at 2.30 Å (3 O), Zn at 2.43 Å (4 O), In at 2.81 Å (4 O)", "Bader_charge_e": -0.64}], "trapped_electrons": {"of_the_highest_filled_level": "In with 3 O has 28% (and gains 0.86 e), Zn with 3 O has 18% (and gains 0.30 e)", "closest_of_those_metals": "In–Zn at 2.66 Å, against 5.26 in the perfect film"}, "from_the_chosen_site_Å": 0.37, "film's_change": {"furthest_move": "In by 2.31 Å", "move_over_0.5_Å": "1 In, 1 O and 1 Zn", "bonds_broken": "3 In–O", "bonds_made": "1 In–O and 1 Ga–O"}, "atoms_within_3.5_Å_xyz": "Cl 0.00 0.00 0.00; Ga 1.96 1.03 -0.61; Zn -0.81 1.34 1.85; In 0.03 -1.75 2.20; O -1.60 2.38 0.23; O 2.28 -0.13 -1.94; O -0.36 -1.89 -2.34; O 0.60 0.30 2.99; Ga -1.80 2.01 -1.53; O -1.35 -2.70 0.92; O 2.07 -1.79 1.80; O 3.23 0.62 0.63; O -2.65 0.43 -2.08; O 1.79 2.73 -1.18", "its_own_atoms'_wavenumbers_cm⁻¹": [251, 210, 193], "trapped_electrons'_Kohn–Sham_level_from_the_conduction_edge_eV": {"r²SCAN": -0.84, "HSE06": -1.45, "DD-PBE0": -2.74, "HISS": -1.92, "HSE06, relaxed": -1.48}, "formation_energy_eV": {"r²SCAN": 2.01, "HSE06": 1.75, "DD-PBE0": 1.26, "HISS": 1.73, "HSE06, relaxed": 1.72}, "of_which_the_images'_correction_in_r²SCAN_eV": 0.1, "to_add_for_a_free_energy_eV": {"against": "1 bar of Cl₂ and 0.2 bar of O₂", "100 °C": -0.03}}], "between_the_charges'_forms_in_r²SCAN_Å": {"+1 and −1": 0.5}, "levels_from_the_conduction_edge_eV": {"(+1/−1)": {"r²SCAN": 0.25, "HSE06": 0.08, "DD-PBE0": -0.43, "HISS": -0.08, "HSE06, relaxed": 0.05}}, "stablest_of_these_charges_at_the_conduction_edge,_before_any_hop": {"r²SCAN": "+1", "HSE06": "+1", "DD-PBE0": "−1", "HISS": "−1", "HSE06, relaxed": "+1"}, "those_methods_agree_on_it": false, "formation_energy_of_this_site's_bare_vacancy,_before_any_settling_elsewhere,_by_charge_eV": {"+2": {"r²SCAN": 3.85, "HSE06": 4.06, "DD-PBE0": 5.5, "HISS": 5.17, "HSE06, relaxed": 4.1}, "0": {"r²SCAN": 4.09, "HSE06": 3.93, "DD-PBE0": 4.1, "HISS": 4.39, "HSE06, relaxed": 3.93}}, "energy_of_filling_it_from_½Cl₂,_with_electrons_at_the_conduction_edge_eV": {"from charge 0 to +1": {"r²SCAN": -2.59, "HSE06": -2.33, "DD-PBE0": -1.97, "HISS": -2.51, "HSE06, relaxed": -2.3}, "from charge +2 to +1": {"r²SCAN": -2.35, "HSE06": -2.46, "DD-PBE0": -3.38, "HISS": -3.29, "HSE06, relaxed": -2.47}}, "if_it_parts_into_that_vacancy_and_a_distant_ion": {"added_ions_compared_in_this_cell": 1, "formation_energy_of_the_lowest_at_−1_eV": {"r²SCAN": -2.29, "HSE06": -2.35, "DD-PBE0": -3.01, "HISS": -2.72, "HSE06, relaxed": -2.39}, "its_sum_with_the_neutral_vacancy's_eV": {"r²SCAN": 1.8, "HSE06": 1.58, "DD-PBE0": 1.09, "HISS": 1.67, "HSE06, relaxed": 1.54}, "that_sum_over_the_searched_form_at_−1_eV": {"r²SCAN": -0.21, "HSE06": -0.17, "DD-PBE0": -0.17, "HISS": -0.06, "HSE06, relaxed": -0.19}, "level_(+1/−1)_with_that_sum,_from_the_conduction_edge_eV": {"r²SCAN": 0.15, "HSE06": -0.01, "DD-PBE0": -0.52, "HISS": -0.11, "HSE06, relaxed": -0.05}}, "notes": ["At charge +1, this is the form into which it settled while its hops were searched, 0.25 eV under the first search's lowest in r²SCAN. ", "At charge +1, the film doesn't go back once the defect is undone, but in r²SCAN stays 0.06 eV over where it began.", "In r²SCAN, HSE06 and relaxed HSE06 it's a shallow donor here, unless the ion can leave its site behind, and this form at −1 is at most metastable."], "note_on_the_runs": "A run of rough relaxations has up to four, with the time of all and the steps of the longest.", "run_times": ["rough r²SCAN relaxations of a search, in our DFT code, 38 runs (168 atoms): 106 to 3,120 s each on 4 vCPUs (AMD EPYC, AMD EPYC 9755, Intel Xeon).", "relaxations with a learned potential, and not DFT (168 atoms): 6 s on one shared H100.", "r²SCAN relaxation and single point, in our DFT code, 5 runs (168 atoms): 178 to 396 s each on 8 vCPUs (AMD EPYC, AMD EPYC 9755, Intel Xeon).", "single points in HSE06, DD-PBE0, HISS, with the search for lower states, in our DFT code, 3 runs (168 atoms): 45 to 52 s each on one H100.", "HSE06 relaxation and single point, in our DFT code, 4 runs (168 atoms): 24 to 27 s each on one H100.", "r²SCAN force constants by finite differences, in our DFT code, 4 runs (168 atoms): 206 to 480 s each on 8 vCPUs (AMD EPYC, AMD EPYC 9755, Intel Xeon).", "the molecule Cl₂ in each method, with its modes, in our DFT code (2 atoms): 190 s on 8 vCPUs (Intel Xeon).", "the molecule O₂ in each method, in our DFT code (2 atoms): 75 s on one H200.", "rough r²SCAN relaxations of a search, in our DFT code (168 atoms): 63 s on 8 vCPUs (AMD EPYC).", "single points in HSE06, DD-PBE0, HISS, with the search for lower states, in our DFT code (168 atoms): 61 s on one H200.", "single points in r²SCAN, HSE06, DD-PBE0, HISS, with the search for lower states, in our DFT code (168 atoms): 139 s on one H200.", "single points in HSE06, with the search for lower states, in our DFT code (168 atoms): 41 s on one H200."]}